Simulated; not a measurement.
{"formula": "CaPd2P", "space_group": "Pnma", "property": "optical response and colour of a metal", "method": {"name": "r²SCAN", "program": "dft", "known_error": "In our tests on 21 metals, its reflectance near 633 nm missed the measured one by 4 percentage points in the median, but by 19 to 28 in copper, TiN and AuAl₂, and in an earlier test by 38 in VN."}, "notes": ["The spectrum is that of independent particles, without local fields or spin–orbit coupling. The free electrons' damping isn't calculated, but taken as 0.1 eV. The transitions between bands are smeared by 0.1 eV, and their lifetimes, which would smooth peaks and dips, are left out.", "A reflectance is a flat surface's at normal incidence, and the colour is that of its mirror reflection in daylight. They and ε are means over polarisations. The film is free-standing and has that mean ε, and the sunlight is AM1.5G. The sphere is far smaller than the wavelength, and a value for a range is a mean over photon energy.", "The lowest plasmon is taken as the first energy at which ε₁ rises through zero with an ε₂ under 2, or under 5 if that zero is sharp. The strongest peak of energy loss can lie far higher. Over 8 eV ε₁ often grazes zero, so the plasmon can be many eV wide, and another zero could have counted. Its energy hasn't been tested against measurement."], "structure": {"cell": {"a": 7.381, "b": 6.888, "c": 5.435}, "sites": [["Ca", "4c", 0.0221, 0.25, 0.1264], ["Pd", "8d", 0.1716, 0.0502, 0.5953], ["P", "4c", 0.3675, 0.25, 0.8657]], "relaxed_in": "r²SCAN", "starting_structure": "a guess, made by putting other elements into a known structure and scaling its cell"}, "values": {"unscreened_plasma_energy_of_free_electrons_eV": 2.47, "least_unscreened_plasma_energy_over_polarisations_eV": 1.74, "polarisation_of_plasmon_and_onset": "along b", "lowest_plasmon_eV": 13.57, "interband_onset_eV": null, "reflectance_percent": {"450 nm": 43, "550 nm": 42, "633 nm": 46, "650 nm": 45}, "permittivity_at_633_nm": {"ε1": 5.8, "ε2": 15}, "interband_ε2": {"0.5 eV": 30, "0.75 eV": 24, "1 eV": 18, "1.25 eV": 13, "1.5 eV": 12, "2 eV": 15, "3 eV": 12, "5 eV": 6.1}, "colour_CIELAB": {"L*": 72, "a*": 4, "b*": 1, "C*": 4}, "sunlight_absorbed_by_an_opaque_piece_percent": 55, "daylight_through_a_10_nm_film_percent": 34, "width_of_hyperbolic_range_eV": 0.0, "absorption_of_a_small_sphere_in_water_um2_per_um3": {"400 to 700 nm": 15, "700 to 1350 nm": 6.7}, "mean_interband_ε2_from_800_to_2500_nm": 19}, "ground_state": {"method": "r²SCAN", "program": "dft", "energy_above_hull_meV_per_atom": 35, "magnetic_order": "none"}, "notes_on_the_results": {"notes": ["The free electrons' plasma energy is 2.47 eV (2.3 along a, 3.2 along b and 1.7 along c). The plasmon is given for light polarised along b, where the crystal conducts best. That polarisation's ε₁ first rises through zero at 1.22 eV, but with an ε₂ of 15 that is too damped to count as a plasmon. The lowest zero that is sharp, or has little loss, is the plasmon at 13.57 eV.", "Up to 8 eV, the mean ε₂ of the transitions between bands has local peaks of 15 at 1.9 eV and 6.3 at 7.0 eV. For light polarised along b, the ε₂ of the transitions between bands is already over 1 at 0.3 eV, the lowest energy that is looked at, so no onset is given. A clear window, in which it stays under 1 just above the plasmon, is looked for only where the plasmon lies under 5 eV.", "At 633 nm, by axis, ε is 11 + 11i along a, 4.7 + 20i along b and 1.3 + 15i along c. Depending on the polarisation, it reflects 39% along a, 50% along b and 48% along c, a contrast of 11 points.", "The absorption of a small sphere of it in water has no strong, clear peak between 0.5 and 5 eV, but rises to 58 μm² per μm³ by 5 eV. The sphere's plasmon needs ε₁ near −3.5 and a small ε₂.", "From 3.07 eV to 4.98 eV, ε₁ is negative for one polarisation and positive for another, and that is the widest of several such stretches. But to count as hyperbolic it has to be larger in size than ε₂ in both, and no such range is 0.05 eV wide. Within that stretch it comes nearest at 4.53 eV, where ε is 0.53 + 8.0i along a, −1.7 + 4.7i along b and 2.1 + 5.7i along c."]}, "run_times": {"this_property": ["r²SCAN single point with independent-particle optics (16 atoms, 240 k-points, 120-point k-mesh for the optics, 246 bands, k·p interpolation between the k-points): 1.9 min on 16 vCPUs (Intel Xeon)."]}}